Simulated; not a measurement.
{"formula": "CoPO4", "space_group": "Pc", "property": "Bader charges", "method": {"name": "r²SCAN+U (U = 2.3 eV on Co), with Bader's analysis of the density", "program": "our DFT code", "known_error": "In our tests on over 100 crystals, our DFT code's and VASP's mean charges of an element differed by 0.01 e in the median, and by about 0.3 e at most, in perchlorates, where our DFT code's match a calculation with all the electrons."}, "notes": ["A Bader charge is not an oxidation state: in a salt it's usually smaller, and in an alloy it also counts how the atoms share the space.", "Our own script averages the atoms' charges, and gives any maximum of the density on a bond between two like atoms of a non-metal or metalloid to those atoms.", "The remaining notes are on the crystal's structure and ground state.", "In our tests on oxides, the gap in r²SCAN with a U missed measured ones by 0.5 eV on average, and was about as often too wide as too narrow.", "r²SCAN+U can choose the wrong magnetic order, or give one to a crystal that really has none."], "caution": "The crystal's structure or ground state is in some doubt; see the notes after the results.", "values": {"mean_charges_e": {"Co": 1.8, "P": 3.9, "O": -1.42}, "mean_basin_volumes_Å3": {"Co": 10.0, "P": 2.8, "O": 18.1}}, "structure": {"cell": {"a": 8.161, "b": 5.294, "c": 8.251, "beta": 104.73}, "sites": [["Co", "2a", 0, 0.2032, 0], ["Co", "2a", 0.4977, 0.3015, 0.6741], ["P", "2a", 0.3659, 0.1992, 0.2967], ["P", "2a", 0.8732, 0.2987, 0.6224], ["O", "2a", 0.1978, 0.2136, 0.1651], ["O", "2a", 0.3394, 0.282, 0.4665], ["O", "2a", 0.4373, 0.0711, 0.8163], ["O", "2a", 0.4957, 0.3707, 0.243], ["O", "2a", 0.7074, 0.1983, 0.6521], ["O", "2a", 0.847, 0.4309, 0.0529], ["O", "2a", 0.9311, 0.1303, 0.496], ["O", "2a", 1.0129, 0.2963, 0.7888]], "relaxed_in": "r²SCAN+U (U = 2.3 eV on Co)", "starting_structure": "a calculated one from the Alexandria database"}, "ground_state": {"method": "r²SCAN+U", "program": "our DFT code", "energy_above_hull_meV_per_atom": 74, "magnetic_order": "antiferromagnetic"}, "notes_on_the_results": {"notes": ["The remaining notes are on the crystal's structure and ground state.", "The crystal's relaxation moved far from the starting structure.", "Another structure of this formula, one from the Materials Project in space group Cmcm, lies 59 meV per atom below the crystal.", "Another structure of this formula, one from the Materials Project in space group Pnma, lies 52 meV per atom below the crystal."]}, "run_times": {"this_property": ["Our DFT code, r²SCAN+U single point with Bader charges (48 atoms, 60 k-points, spin-polarised): 2.6 min on 16 vCPUs (Intel Xeon)."]}}